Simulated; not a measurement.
{"formula": "Mg3Au", "space_group": "P6_3/mmc", "property": "surface energy and work function", "of": {"face": "(1 0 -1 0)", "termination": "half a plane of Mg, with Mg2Au at 1.35 Å beneath it as cut"}, "method": {"name": "r²SCAN on a slab", "program": "dft", "known_error": "In our r²SCAN tests, work functions were 0.2 eV too low on average and up to 0.7 (37 faces of 16 crystals), and five elements' mean surface energies within 21% of measurement; compounds' are untested."}, "notes": ["The surface stress is rough: in our test on one face of a metal, it went from 0.8 to 1.9 N/m with the mesh and the thickness.", "The cut leaves half of one plane on each side, and a face that ends in a whole plane can have very different values.", "The cut breaks 25.3 Mg–Mg (3.00 to 3.07 Å) and 15.2 Mg–Au (2.70 to 3.07 Å) bonds per nm², for the two new faces together.", "The slab is bare and stoichiometric. A learned potential (PET-OMat) chose its cut and starting positions, from which r²SCAN relaxed it. A reconstruction may have been missed, and no other thickness was tried.", "The values leave out spin–orbit coupling.", "The remaining notes are on the crystal's structure and ground state.", "A real form can lie above another if it is made at high pressure or temperature. DFT can also misrank two forms, as r²SCAN puts rutile above anatase, and hcp Co above bcc."], "caution": "The crystal's structure or ground state is in some doubt; see the notes after the results.", "values": {"surface_energy_J_per_m2": 0.94, "work_function_eV": 3.28, "tensile_surface_stress_averaged_over_directions_N_per_m": 1.6, "outer_atoms_move_out_from_slab_middle_A": {"Mg": -0.14}}, "structure": {"cell": {"a": 4.675, "c": 8.461}, "sites": [["Mg", "2b", 0, 0, 0.25], ["Mg", "4f", "1/3", "2/3", 0.5771], ["Au", "2c", "1/3", "2/3", 0.25]], "relaxed_in": "r²SCAN", "starting_structure": "a calculated one from the Materials Project", "slab": {"atoms": 24, "thickness_A": 12.1, "surface_cell": {"a": 4.68, "b": 8.46, "gamma": 90.0}}}, "ground_state": {"method": "r²SCAN", "program": "dft", "energy_above_hull_meV_per_atom": 19, "magnetic_order": "none"}, "notes_on_the_results": {"notes": ["Another cut of this face gives 1.05 J/m², as the mean of its two sides.", "The remaining notes are on the crystal's structure and ground state.", "The crystal lies 19 meV per atom above another structure of this formula, a measured one (COD 1510235) in space group P-3c1."]}, "run_times": {"this_property": ["The learned potential PET-OMat, first guess at the structure, which DFT may not use (8 atoms): 10 s on 4 vCPUs (AMD EPYC).", "The learned potential PET-OMat, screening and relaxations of candidate slabs, 4 runs (at most 112 atoms): from 32 s (1 face) to 3.3 min (13 faces) on 16 vCPUs (AMD EPYC), summing to 5.7 min.", "r²SCAN relaxation in a fixed cell, 4 runs (cell with vacuum): from 19 s (24 atoms, 40 k-points, 4 steps) to 32 s (32 atoms, 40 k-points, 5 steps) on 16 vCPUs, summing to 96 s.", "r²SCAN single point, 5 runs: from 13 s (16 atoms, 672 k-points) to 38 s (24 atoms, 72 k-points, cell with vacuum) on 16 vCPUs, summing to 1.8 min.", "r²SCAN single point, 2 runs (8 atoms): 25 s (1,428 k-points) and 39 s (1,296 k-points) on 4 vCPUs (AMD EPYC).", "Together these used 2.5 vCPU-hours.", "These runs were for 4 cuts of its faces together."]}}